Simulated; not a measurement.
{"formula": "Co3Sn2S2", "space_group": "R-3m", "property": "vacancy", "of": {"defect": "Co vacancy", "charge": 0}, "method": {"name": "r²SCAN supercell, relaxed in a fixed cell", "program": "dft", "known_error": "In 25 pure metals the vacancy's energy was 0.3 eV from the measured one on average and up to 1.1 eV off; no alloy or metallic compound was checked, and of magnetic compounds only two oxides, whose O vacancies were 0.3 and 0.9 eV too high."}, "notes": ["It is in a ferromagnetic supercell of 56 atoms that repeats every 10.7 Å.", "The values leave out spin–orbit coupling.", "The remaining notes are on the crystal's structure and ground state.", "r²SCAN can give a metal moments that are too large, or that the real one lacks, and can choose the wrong order.", "r²SCAN puts the magnetic metals Cr, Fe and Co too low in energy beside many of their compounds, so this crystal's energy above the hull may be too high."], "caution": "Some of these results are doubtful; see the notes after them.", "structure": {"cell": {"a": 5.362, "c": 13.012}, "sites": [["Co", "9d", 0.5, 0, 0.5], ["Sn", "3a", 0, 0, 0], ["Sn", "3b", 0, 0, 0.5], ["S", "6c", 0, 0, 0.2805]], "relaxed_in": "r²SCAN", "starting_structure": "a measured one from the Crystallography Open Database"}, "values": {"formation_energy_with_its_atom_put_in_its_element_eV": 0.67, "the_same_with_no_atom_moved_eV": 1.03, "element_as": "ferromagnetic fcc Co (space group Fm-3m, lower in r²SCAN than its usual form)", "change_of_net_moment_muB": -2.8}, "ground_state": {"method": "r²SCAN", "program": "dft", "energy_above_hull_meV_per_atom": 20, "magnetic_order": "ferromagnetic", "kind_of_order_is_decided_in_this_method": false}, "notes_on_the_results": {"notes": ["Relaxing moves the nearest atoms: 2 S by 0.15 Å inwards.", "A learned potential (PET-OMat) gave DFT its first guess, and found no other low minimum by pushing the atoms around this vacancy.", "The crystal lies above a mixture that has elemental Co, so Co's chemical potential in it may be above the element's, which would raise the energy by as much.", "The remaining notes are on the crystal's structure and ground state.", "The magnetic order is undecided, since the lowest states are too close to rank with confidence."]}, "run_times": {"this_property": ["The learned potential PET-OMat, relaxations of a supercell with a vacancy (55 atoms, 1 defect position): 45 s on 16 vCPUs (AMD EPYC).", "r²SCAN relaxation in a fixed cell, 2 runs (16 k-points, spin-polarised, 5 steps): 43 s (56 atoms) and 48 s (55 atoms) on 16 vCPUs (AMD EPYC).", "r²SCAN single point, 3 runs (spin-polarised): from 18 s (7 atoms, 12×12×12 k-mesh) to 3.1 min (55 atoms, 6×6×6 k-mesh) on 16 vCPUs, summing to 4.0 min.", "r²SCAN single point (7 atoms, 128 k-points, spin-polarised): 9 s on 4 vCPUs (Intel Xeon).", "Together these used 1.7 vCPU-hours.", "Its runs, timed or not, include those on the perfect crystal, but not any shared ones behind its element's energy."]}}